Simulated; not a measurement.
{"material": "amorphous SiO₂/largely crystalline HfO₂ with an oxide layer of 75% Ba and 25% Po", "family": "dipole layers between amorphous silica and largely crystalline hafnia", "design": {"dopant": "Ba", "codopant": "Po", "share": 25}, "added_cations_1e14_per_cm2": {"Ba": 5.44, "Po": 1.81}, "method": "Learned potentials made this structure. NEP89 quenched the two films, and PET-MAD relaxed them, and then, with every mass set to 25 u, melted the middle of the stack at 5000 K, held it at 3200 K for 4.5 ps, cooled it to 1400 K in 9 ps and then to 100 K, and relaxed it. r²SCAN at 500 eV (PAW, Γ point, dipole correction) then relaxed it for up to 12 steps, towards 0.12 eV/Å. Atoms tagged 0 stayed where the potentials put them, and those tagged 2 moved as one body. The undoped stacks' and crystalline oxides' values were calculated beforehand in the DFT code, with the same PAW files. A threshold shift is the vacuum step of a blank, which is the same stack with a layer of HfO₂, less this stack's.", "check_against_measurements": "This method missed its check: for six elements, differences between mean shifts were 0.32 V off, where 0.25 was allowed and predicting no change gives 0.44. That supports a large change's direction, and not its size. The other quantities are unchecked. No measured shift was compared for Ba. No measured shift was compared for Po.", "limits": "There is no silicon channel, gate metal or fixed charge, and the layer was put at the interface by hand. The potentials have no explicit long-range electrostatics. PET-MAD's energies favour large dipoles more than r²SCAN's do, so it probably exaggerates differences between layers. The slab's free faces can set its gap. The melt's height is fixed by an assumed volume for each oxide, which the added thickness mostly repeats.", "note": "This is one small glass. Its step scatters from glass to glass by 0.6 to 1.2 V, depending on the layer, so only the mean of many is a prediction. A state's shares are as the DFT code divides it among the atoms, and another division would give other shares.", "zero_of_the_shifts": "The blank only adds HfO₂ to HfO₂, which should shift nothing, yet its vacuum step lies 0.26 ± 0.05 V from that of the stack with no layer, for an unknown cause. So the zero of these shifts is unsure by about that much, and those from the blank were mostly more negative than the measured ones.", "threshold_shift_of_all_cells_V": {"mean": -1.208, "standard_error": 0.083, "cells": 128, "mean_from_the_stack_with_no_layer": -0.944}, "r2SCAN": {"vacuum_step_hafnia_less_silica_eV": 0.678, "slab_gap_eV": 2.859, "highest_filled_state_shares": {"Si": 0.0, "O": 0.95, "Hf": 0.05, "Ba": 0.0, "Po": 0.0}, "lowest_empty_state_shares": {"Si": 0.02, "O": 0.49, "Hf": 0.01, "Ba": 0.03, "Po": 0.45}, "threshold_shift_V": -2.595, "largest_force_left_eV_per_angstrom": 0.119, "dopants": {"Ba": {"effective_coordination_number": 5.53, "oxygen_bond_angstrom": 2.681, "share_of_its_oxygens_on_Si": 0.62, "share_of_its_oxygens_on_Hf": 0.38}, "Po": {"effective_coordination_number": 3.25, "oxygen_bond_angstrom": 2.026, "share_of_its_oxygens_on_Si": 0.43, "share_of_its_oxygens_on_Hf": 0.43}}, "Si_O_Si_bridges": 41, "oxygens_on_one_Si": 14, "O_O_bonds": 0}, "structure_from_the_learned_potentials": {"cell_angstrom": [10.5, 10.5, 30.0], "elements": "Si Si O O Si O Si O O O O O Si O O O Si O O O O Si O O Si O O O O O Si O O O O O O Si O O Si O O O Si O O O O O O Si O Si O O O Si O Si Si O Si Si Si Si Si O Si O Si O O O O Hf O Hf O O Hf O O Hf Hf Hf O Hf Hf O Hf O O O O O O O O Hf Hf O O O Hf Hf O Hf O O O O O Hf O O Hf Hf O O O Hf O O O O O Hf O O O Hf Hf O O O O Hf Hf Hf O O O O Ba O O Ba O O Ba O Ba O O O O Ba Ba O Po Po", "tags": "111011001010100101001111001110011000111011100111001000000111101000000110222122221111121121111222212122212212221121122211112111211122212211212121111111111111111111", "positions_angstrom": [[9.979, 5.988, 15.25], [0.042, 9.548, 9.912], [9.695, 8.121, 9.894], [8.092, 8.083, 7.932], [0.037, 1.952, 8.93], [0.874, 6.296, 16.087], [3.524, 4.917, 7.957], [3.116, 3.634, 7.013], [3.199, 1.752, 14.01], [4.098, 6.416, 5.465], [3.99, 3.26, 11.478], [0.769, 2.7, 6.036], [1.795, 0.858, 14.005], [2.774, 8.664, 6.435], [2.64, 6.227, 7.598], [7.624, 1.498, 9.929], [5.498, 5.743, 6.098], [10.276, 6.713, 13.799], [1.29, 6.825, 5.51], [4.812, 10.078, 6.029], [1.65, 9.336, 10.035], [4.428, 4.652, 10.727], [10.066, 10.169, 11.353], [4.068, 8.487, 10.585], [6.309, 0.128, 6.224], [5.06, 5.32, 7.604], [3.814, 5.745, 15.562], [4.196, 6.01, 11.583], [3.374, 4.648, 9.514], [6.863, 2.955, 7.667], [2.055, 2.389, 6.992], [5.137, 2.0, 9.406], [0.808, 1.521, 12.806], [10.346, 6.828, 7.851], [1.585, 2.335, 8.551], [8.13, 5.674, 8.945], [2.391, 9.876, 13.81], [7.35, 1.017, 11.485], [5.901, 1.702, 11.928], [6.619, 6.899, 6.041], [10.129, 1.227, 11.782], [10.289, 0.295, 8.828], [6.362, 7.117, 10.528], [3.594, 10.123, 8.464], [2.75, 7.057, 6.204], [8.2, 5.607, 11.616], [6.009, 4.56, 10.322], [7.158, 10.007, 11.837], [6.418, 1.572, 5.464], [9.166, 7.465, 5.61], [8.646, 1.658, 12.334], [3.431, 10.082, 6.858], [10.021, 4.987, 6.099], [7.791, 7.989, 6.324], [2.642, 0.963, 6.494], [6.151, 4.342, 5.49], [6.517, 0.387, 7.809], [6.646, 9.546, 16.734], [8.596, 6.736, 15.885], [3.236, 9.743, 9.995], [4.605, 1.849, 10.925], [9.66, 3.036, 8.019], [7.205, 5.687, 10.389], [9.029, 7.041, 8.771], [10.364, 6.546, 6.24], [6.956, 3.012, 6.034], [6.589, 1.735, 8.694], [8.534, 3.008, 5.637], [9.867, 3.431, 6.445], [10.383, 2.253, 10.522], [5.03, 7.462, 11.43], [7.341, 9.453, 5.771], [5.98, 7.391, 24.53], [8.372, 9.14, 22.522], [3.172, 0.39, 24.477], [0.285, 3.836, 19.182], [5.651, 2.141, 22.719], [9.789, 0.387, 23.008], [5.979, 0.391, 24.53], [3.122, 9.142, 22.52], [0.319, 7.445, 19.298], [3.2, 3.316, 16.255], [9.48, 3.799, 20.877], [3.023, 5.715, 20.354], [2.34, 5.078, 17.013], [7.123, 9.14, 24.107], [4.21, 7.342, 20.843], [8.097, 2.166, 20.347], [4.538, 7.391, 23.003], [9.546, 7.423, 20.911], [0.331, 0.298, 19.468], [6.734, 2.176, 18.75], [1.781, 0.303, 20.839], [5.651, 5.64, 22.718], [3.122, 2.142, 22.521], [0.73, 0.388, 24.533], [3.122, 5.644, 22.521], [9.557, 4.452, 14.952], [8.42, 3.892, 24.482], [8.184, 5.724, 20.437], [1.875, 5.638, 24.108], [5.979, 3.892, 24.532], [0.4, 9.139, 22.72], [9.512, 2.082, 18.87], [7.125, 5.64, 24.108], [1.875, 2.138, 24.108], [7.109, 7.334, 20.126], [7.124, 2.14, 24.108], [0.73, 3.889, 24.536], [3.17, 3.891, 24.476], [9.567, 9.131, 18.973], [0.902, 1.013, 15.326], [8.372, 2.142, 22.523], [5.548, 0.424, 19.096], [4.324, 0.461, 20.886], [3.172, 7.391, 24.479], [9.787, 7.388, 23.008], [4.539, 3.892, 23.004], [4.339, 3.908, 20.83], [2.141, 4.588, 13.612], [9.592, 5.648, 19.001], [3.031, 9.09, 20.377], [0.4, 5.639, 22.721], [1.722, 7.403, 20.69], [3.904, 5.074, 18.523], [6.627, 5.031, 17.707], [0.399, 2.139, 22.723], [2.893, 2.092, 20.44], [1.803, 3.916, 20.5], [9.478, 0.441, 20.915], [0.731, 7.388, 24.533], [1.876, 9.137, 24.107], [9.788, 3.888, 23.009], [4.224, 2.11, 18.86], [8.421, 7.391, 24.482], [8.421, 0.389, 24.48], [1.506, 1.879, 18.917], [8.048, 9.072, 20.291], [4.539, 0.392, 23.005], [5.45, 3.802, 19.054], [5.65, 9.142, 22.717], [6.992, 0.336, 20.559], [8.372, 5.643, 22.523], [0.78, 3.838, 17.268], [10.342, 4.426, 12.48], [4.152, 9.52, 18.814], [1.604, 5.886, 18.757], [8.244, 8.071, 12.967], [7.562, 9.822, 15.452], [3.604, 0.561, 10.946], [2.362, 7.319, 13.963], [7.081, 9.632, 18.32], [9.354, 2.201, 16.151], [1.51, 9.178, 18.824], [5.314, 7.939, 12.917], [6.989, 4.08, 20.362], [5.43, 0.152, 16.729], [5.216, 10.32, 13.892], [2.893, 0.686, 16.954], [5.941, 8.0, 16.545], [3.781, 3.838, 14.396], [6.575, 6.148, 16.065]]}, "structure_after_r2SCAN": {"cell_angstrom": [10.5, 10.5, 30.0], "elements": "Si Si O O Si O Si O O O O O Si O O O Si O O O O Si O O Si O O O O O Si O O O O O O Si O O Si O O O Si O O O O O O Si O Si O O O Si O Si Si O Si Si Si Si Si O Si O Si O O O O Hf O Hf O O Hf O O Hf Hf Hf O Hf Hf O Hf O O O O O O O O Hf Hf O O O Hf Hf O Hf O O O O O Hf O O Hf Hf O O O Hf O O O O O Hf O O O Hf Hf O O O O Hf Hf Hf O O O O Ba O O Ba O O Ba O Ba O O O O Ba Ba O Po Po", "tags": "111011001010100101001111001110011000111011100111001000000111101000000110222122221111121121111222212122212212221121122211112111211122212211212121111111111111111111", "positions_angstrom": [[9.884, 5.932, 15.312], [0.024, 9.555, 9.899], [9.703, 8.124, 9.869], [8.092, 8.083, 7.932], [0.034, 1.951, 8.934], [0.797, 6.217, 16.12], [3.524, 4.917, 7.957], [3.116, 3.634, 7.013], [3.142, 1.707, 13.991], [4.098, 6.416, 5.465], [3.981, 3.23, 11.46], [0.769, 2.7, 6.036], [1.747, 0.809, 13.986], [2.774, 8.664, 6.435], [2.64, 6.227, 7.598], [7.621, 1.495, 9.92], [5.498, 5.743, 6.098], [10.18, 6.683, 13.87], [1.29, 6.825, 5.51], [4.812, 10.078, 6.029], [1.632, 9.343, 10.0], [4.429, 4.624, 10.735], [10.059, 10.182, 11.329], [4.023, 8.457, 10.566], [6.309, 0.128, 6.224], [5.06, 5.32, 7.604], [3.723, 5.675, 15.582], [4.181, 5.978, 11.585], [3.39, 4.643, 9.505], [6.863, 2.955, 7.667], [2.055, 2.389, 6.992], [5.131, 1.987, 9.39], [0.766, 1.522, 12.809], [10.346, 6.828, 7.851], [1.585, 2.335, 8.551], [8.13, 5.674, 8.945], [2.305, 9.826, 13.706], [7.332, 0.975, 11.466], [5.888, 1.664, 11.91], [6.619, 6.899, 6.041], [10.104, 1.231, 11.778], [10.278, 0.304, 8.804], [6.28, 7.096, 10.442], [3.594, 10.123, 8.464], [2.75, 7.057, 6.204], [8.148, 5.653, 11.609], [6.005, 4.536, 10.321], [7.155, 9.96, 11.779], [6.418, 1.572, 5.464], [9.166, 7.465, 5.61], [8.61, 1.64, 12.316], [3.431, 10.082, 6.858], [10.021, 4.987, 6.099], [7.791, 7.989, 6.324], [2.642, 0.963, 6.494], [6.151, 4.342, 5.49], [6.517, 0.387, 7.809], [6.482, 9.363, 16.75], [8.5, 6.628, 15.977], [3.216, 9.729, 9.992], [4.596, 1.825, 10.912], [9.66, 3.036, 8.019], [7.171, 5.702, 10.373], [9.029, 7.041, 8.771], [10.364, 6.546, 6.24], [6.956, 3.012, 6.034], [6.589, 1.735, 8.694], [8.534, 3.008, 5.637], [9.867, 3.431, 6.445], [10.365, 2.257, 10.516], [4.998, 7.438, 11.41], [7.341, 9.453, 5.771], [5.894, 7.308, 24.559], [8.286, 9.056, 22.552], [3.086, 0.307, 24.506], [0.209, 3.769, 19.255], [5.565, 2.057, 22.748], [9.703, 0.304, 23.037], [5.893, 0.308, 24.559], [3.036, 9.058, 22.55], [0.244, 7.365, 19.338], [3.078, 3.225, 16.239], [9.401, 3.721, 20.904], [2.954, 5.638, 20.39], [2.27, 4.992, 17.062], [7.037, 9.056, 24.136], [4.131, 7.257, 20.853], [8.024, 2.079, 20.384], [4.452, 7.307, 23.032], [9.461, 7.344, 20.937], [0.262, 0.217, 19.511], [6.662, 2.076, 18.787], [1.705, 0.22, 20.867], [5.565, 5.556, 22.747], [3.036, 2.058, 22.55], [0.644, 0.304, 24.562], [3.036, 5.56, 22.55], [9.472, 4.402, 14.958], [8.334, 3.808, 24.511], [8.111, 5.65, 20.477], [1.789, 5.554, 24.137], [5.893, 3.808, 24.561], [0.314, 9.056, 22.749], [9.443, 2.021, 18.909], [7.039, 5.556, 24.137], [1.789, 2.055, 24.137], [7.038, 7.253, 20.121], [7.038, 2.056, 24.138], [0.644, 3.805, 24.565], [3.084, 3.807, 24.505], [9.49, 9.045, 19.005], [0.859, 0.926, 15.313], [8.286, 2.058, 22.553], [5.481, 0.339, 19.14], [4.249, 0.379, 20.902], [3.086, 7.308, 24.508], [9.701, 7.305, 23.037], [4.453, 3.808, 23.033], [4.267, 3.816, 20.846], [2.065, 4.539, 13.57], [9.519, 5.566, 19.032], [2.961, 9.001, 20.4], [0.314, 5.555, 22.75], [1.641, 7.323, 20.725], [3.826, 4.969, 18.535], [6.526, 4.857, 17.642], [0.313, 2.055, 22.752], [2.825, 2.009, 20.471], [1.733, 3.836, 20.546], [9.396, 0.366, 20.935], [0.645, 7.305, 24.562], [1.79, 9.054, 24.136], [9.702, 3.805, 23.038], [4.15, 2.013, 18.869], [8.335, 7.307, 24.512], [8.335, 0.306, 24.51], [1.435, 1.802, 18.952], [7.981, 8.978, 20.33], [4.453, 0.308, 23.034], [5.376, 3.703, 19.078], [5.564, 9.058, 22.746], [6.915, 0.234, 20.586], [8.286, 5.559, 22.552], [0.698, 3.766, 17.311], [10.225, 4.429, 12.52], [4.085, 9.435, 18.827], [1.535, 5.805, 18.796], [8.15, 8.108, 13.2], [7.344, 9.478, 15.392], [3.591, 0.543, 10.928], [2.256, 7.266, 14.05], [6.997, 9.572, 18.292], [9.392, 2.221, 16.255], [1.444, 9.097, 18.851], [5.299, 7.909, 12.89], [6.922, 4.01, 20.359], [5.303, -0.001, 16.643], [5.105, 10.276, 13.89], [2.806, 0.584, 17.015], [5.808, 7.797, 16.749], [3.663, 3.79, 14.421], [6.478, 6.051, 16.089]]}, "run_times": ["melt and quench of 2 cells with the learned potential PET-MAD, 64 runs (162 atoms): 1,970 to 12,846 s each on 4 vCPUs (AMD EPYC, Intel Xeon).", "r²SCAN relaxation, 128 runs (162 atoms): 371 to 2,532 s each on 16 vCPUs (AMD EPYC, Intel Xeon).", "HSE06 single point, 4 runs (162 atoms): 584 to 1,464 s each on 16 vCPUs (AMD EPYC, Intel Xeon)."]}